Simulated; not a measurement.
{"formula": "YCu4Si3", "space_group": "P4/mmm", "property": "orbital make-up of the electronic states", "method": {"name": "r²SCAN, with Löwdin's projections of the states", "program": "our DFT code", "known_error": "In our tests on 61 crystals, our DFT code and VASP agreed within 0.05 eV on a centre and 1 point on a share nine times in ten, but another choice of orbitals often changes a share by 10 to 60% of itself, and typically moves a centre by 0.1 eV, or by 0.3 for an early metal's d and 0.7 for a metal's p."}, "notes": ["Our DFT code projects the states on free atoms' orbitals, made orthogonal by Löwdin's method, and our own script averages over energy, so counts and shares are approximate.", "A shell's centre is the mean energy of the middle 80% of its filled states, over all its element's atoms, and its marks are the means around their 10% and 90% points. Its count includes its share of the bonds, so a formally empty shell has one too.", "Energies are from the Fermi level, and states are counted down to −12 eV, or −17 for Y 4d and Si 3p. A shell may have gaps between its marks, so its centre is a mean and needn't be a level. Weight in a distant band can pull a mark far out, and the centre too.", "Densities of states are of both spins, and are converged to about 5%, except beside narrow peaks and in dips. Those at the Fermi level are averaged over about 0.1 eV, so beside a steep edge they take in its tail.", "The rest of the states lies in shells that aren't named, such as most elements' outer s, or in no orbital, as between the atoms. Most metals' empty p shells aren't projected on, so their neighbours' counts and shares take in part of that weight.", "The d shell of Y is wide enough to take in part of the neighbours' states, so its weight in the filled states and at the Fermi level can be too high."], "structure": {"cell": {"a": 3.977, "c": 7.522}, "sites": [["Y", "1a", 0, 0, 0], ["Cu", "4i", 0, 0.5, 0.3252], ["Si", "1b", 0, 0, 0.5], ["Si", "2h", 0.5, 0.5, 0.1542]], "relaxed_in": "r²SCAN", "starting_structure": "a calculated one from the Alexandria database"}, "values": {"filled_shells": {"Y 4d": {"electrons_per_atom": 2.3, "centre_eV": -2.87, "lower_mark_eV": -8.2, "upper_mark_eV": -0.4}, "Cu 3d": {"electrons_per_atom": 9.7, "centre_eV": -3.66, "lower_mark_eV": -4.8, "upper_mark_eV": -2.4}, "Si 3p": {"electrons_per_atom": 3.3, "centre_eV": -3.64, "lower_mark_eV": -6.6, "upper_mark_eV": -0.8}}, "states_at_the_fermi_level_per_eV_per_atom": 0.29, "mean_states_per_eV_per_atom_in_ranges_from_the_fermi_level": {"−1.5 to 0 eV": 0.43, "−0.3 to 0 eV": 0.34, "0 to 0.3 eV": 0.26, "0 to 1.5 eV": 0.2}, "shares_at_the_fermi_level_percent": {"Si 3p": 43, "Y 4d": 21, "Cu 3d": 20, "the rest": 15}, "states_at_the_fermi_level_per_eV_per_atom_of_its_element": {"Y 4d": 0.5, "Cu 3d": 0.12, "Si 3p": 0.34}}, "ground_state": {"method": "r²SCAN", "program": "our DFT code", "energy_above_hull_meV_per_atom": 38, "magnetic_order": "none"}, "notes_on_the_results": {"notes": ["Within 1.5 eV of the Fermi level the density of states, per eV and atom and averaged over about 0.1 eV, is highest (0.54) at −1.35 eV. Within 1.5 eV of the Fermi level it is lowest (0.15) at +1.05 eV."]}, "run_times": {"this_property": ["Our DFT code, r²SCAN single point with density of states (8 atoms, 405 k-points, 2,601-point k-mesh for the density of states): 11 s on 16 vCPUs (AMD EPYC)."]}}